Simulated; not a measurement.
{"formula": "Y3SbP2", "space_group": "P-3m1", "property": "Mössbauer parameters", "of": {"nucleus": "121Sb"}, "method": {"name": "r²SCAN", "program": "dft", "known_error": "In our tests its isomer shifts missed 16 measured ones by 0.5 mm/s on average, and its quadrupole couplings missed 83 measured ones of various elements, three of them Sb's, by 10% in the median."}, "notes": ["The parameters are for atoms at rest. Velocities are for the γ ray of 37.13 keV. The coupling is eQVzz, for the ground level's tabulated quadrupole moment Q of −543 mb (Stone, IAEA, INDC(NDS)-0833, 2021).", "The isomer shift is against InSb, from the density at the nucleus by a straight line that is fitted to the measured shifts of 16 sites. In our tests that line put InSb itself at +0.47 mm/s, and not at zero. How well it ranks similar crystals hasn't been tested.", "Spin–orbit coupling is left out, which can move the gradients at and beside Sb. In our tests it moved some heavy elements' by next to nothing, and Bi's in Bi₂Se₃ by over half."], "values": {"sites": {"Sb": {"isomer_shift_mm_per_s": 1.28, "quadrupole_coupling_mm_per_s": 0.86, "Vzz_1e21_V_per_m2": -1.96, "asymmetry": 0, "Vzz_axis": "along c"}}}, "structure": {"cell": {"a": 4.107, "c": 10.28}, "sites": [["Y", "1a", 0, 0, 0], ["Y", "2d", "1/3", "2/3", 0.3109], ["Sb", "1b", 0, 0, 0.5], ["P", "2d", "1/3", "2/3", 0.8421]], "relaxed_in": "r²SCAN", "starting_structure": "a calculated one from the Open Quantum Materials Database"}, "ground_state": {"method": "r²SCAN", "program": "dft", "energy_above_hull_meV_per_atom": 33, "magnetic_order": "none"}, "notes_on_the_results": {"notes": ["By Löwdin's projections, Sb's valence shell holds 1.52 s and 3.94 p electrons, of which the p orbital along the axis of Vzz holds 1.34 electrons, and the two across it 1.30 each on average. These counts move charge from anions to cations, so they compare only between sites with like neighbours, and to about 0.03 electron. In our tests an imbalance of under 0.2 electron followed the gradient poorly. In a few test crystals an s electron was worth about −19 mm/s of shift, and a p electron +1."]}, "run_times": {"this_property": ["r²SCAN single point with electric field gradients (6 atoms, 3,087 k-points): 8 s on 16 vCPUs (AMD EPYC).", "r²SCAN single point with electric field gradients (6 atoms, 1,701 k-points): 19 s on 4 vCPUs (AMD EPYC).", "r²SCAN single point (6 atoms, 576 k-points): 11 s on 4 vCPUs (AMD EPYC).", "Together these used 4.1 vCPU-minutes."]}}